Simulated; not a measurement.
{"formula": "NiAl3", "space_group": "Cmcm", "property": "electric field gradients and quadrupole couplings", "method": {"name": "r²SCAN", "program": "our DFT code", "known_error": "In our tests on 74 crystals, 83 quadrupole couplings of various elements lay typically 10% from the measured ones, and within 25% four times in five, though small ones can be far off."}, "notes": ["The gradients are for atoms at rest. Vzz is the tensor's principal value of largest size. A coupling is the size of eQVzz/h, for the isotope's tabulated quadrupole moment Q (Stone, IAEA, INDC(NDS)-0833, 2021). A site's number counts its element's sites in the structure's order.", "The gradient at Ni is less sure than the known error says. In our repeats of gradients over 0.3 × 10²¹ V/m² that passed our other checks, our DFT code's and VASP's sizes differed by over a quarter at 17 of 48 sites of Ni and 12 of 44 of Ir, against 4% of all others."], "caution": "Some of these results are doubtful; see the notes after them.", "values": {"sites": {"Ni": {"Vzz_1e21_V_per_m2": -2.58, "asymmetry": 0.4, "isotope": "61Ni", "quadrupole_coupling_size_MHz": 10.1, "highest_NQR_line_MHz": 5.19}, "Al1": {"Vzz_1e21_V_per_m2": 3.11, "asymmetry": 0.91, "Vzz_axis": "along c", "isotope": "27Al", "quadrupole_coupling_size_MHz": 11.0, "highest_NQR_line_MHz": 2.96}, "Al2": {"Vzz_1e21_V_per_m2": -0.4, "asymmetry": 0.59, "Vzz_axis": "along c", "isotope": "27Al", "quadrupole_coupling_size_MHz": 1.42, "highest_NQR_line_MHz": 0.401}}}, "structure": {"cell": {"a": 3.638, "b": 8.557, "c": 7.417}, "sites": [["Ni", "4c", 0, 0.229, 0.25], ["Al", "4c", 0, 0.9395, 0.25], ["Al", "8f", 0, 0.3543, 0.5537]], "relaxed_in": "r²SCAN", "starting_structure": "a calculated one from the Alexandria database"}, "ground_state": {"method": "r²SCAN", "program": "our DFT code", "energy_above_hull_meV_per_atom": 47, "magnetic_order": "none"}, "notes_on_the_results": {"notes": ["By Löwdin's projections, Al1's p orbital along the axis of Vzz holds 0.53 electrons, and the two across it 0.74 each on average; Al2's p orbital along the axis of Vzz holds 0.80 electrons, and the two across it 0.75 each on average. These counts move charge from anions to cations, so they compare only between sites with like neighbours, and to about 0.03 electron. In our tests such counts followed large changes of a gradient, but not always those of about 10%.", "At Ni, a coarser mesh of k-points may change the gradient by up to a quarter, or by 0.04 × 10²¹ V/m² where it is small.", "Where the asymmetry is near 1, Vzz's sign and axis say little.", "The remaining notes are on the crystal's structure and ground state.", "The crystal lies 47 meV per atom above another structure of this formula, one from the Materials Project in space group Pnma."]}, "run_times": {"this_property": ["Our DFT code, r²SCAN single point with electric field gradients, 2 runs (8 atoms): 4 s (1,680 k-points) and 11 s (3,456 k-points) on 16 vCPUs.", "Our DFT code, r²SCAN single point (8 atoms, 800 k-points): 26 s on 4 vCPUs (Intel Xeon).", "Together these used 5.7 vCPU-minutes."]}}